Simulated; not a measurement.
{"fragment": "Ti(CH3)Cp2", "formula": "TiC11H13", "abbreviations": {"Cp": "cyclopentadienyl, C5H5"}, "face": "C49-TiSi₂(021)", "about": "Part of a network of reactions for the thermal atomic layer deposition of TiSi2 on itself. The slab was cut from the crystal at rev-vdW-DF2's lattice (a = 3.537, b = 13.585, c = 3.572 Å), and is 8.6 Å thick, with its lowest 56% of atoms held and Si outermost. In rev-vdW-DF2 it had the lowest surface energy, by only 0.1%, of 34 endings of 9 low-index faces that aren't polar, each in its smallest cell, at chemical potentials midway between those of the film's equilibria with its two neighbouring solids. In rev-vdW-DF2's tests of this slab with Cl, CO and an adatom, a finer k-mesh than the energies' moved an energy of adsorption by up to 0.010 eV (0.7%), a wider cell (where the site was the same) by 0.01 eV (0.8%), and more held layers by 0.04 eV (3.3%), where the percentages are of those energies' mean size. By rev-vdW-DF2's static energies this ending would take up more Si even at the film's Si-poor limit, so a lone fragment here binds to a face that would probably be partly covered. The solid TiSi2 of a cycle's reactions is the usual form, against which this one's static energy is -0.015 eV an atom in rev-vdW-DF2. The film is taken to be this form of the crystal, though it may grow in another, or be amorphous.", "method": "Plane-wave PAW DFT. rev-vdW-DF2 made the structures and vibrations, from starts that learned potentials proposed, and r²SCAN+rVV10, optB88-vdW and RPBE are single points on those structures. optB88-vdW is close kin to rev-vdW-DF2, so their agreement shows little, and RPBE has no dispersion, so it binds large fragments too weakly. A star marks what is adsorbed. Each fragment is alone in its cell on a clean face, where a film that grows is crowded and rough. Energies are electronic, with no zero-point energy unless they say so. The slab is Ti42Si84, with its lowest 70 atoms held, in a cell of 1.90 nm² by 27.5 Å, with a dipole correction. Its k-mesh is 2×2 shifted for structures and 2×2 shifted for energies, which are extrapolated from a Gaussian smearing of 0.2 eV. Each energy had a search for lower electronic states. rev-vdW-DF2's also tested for a magnet, and the other methods have spin only where it found one. Free molecules and solids were relaxed in rev-vdW-DF2 too, in cells and meshes of their own, and each method has one cutoff for them and the slab. Atoms count as bonded within 1.22 times the sum of their covalent radii plus 0.1 Å, and hollows of different stacking aren't told apart. Wavenumbers are with the slab held still, so by the reduced mass the stretch of a bond to one of its atoms is too low, by up to about half where that atom is much the lighter.", "search": "The learned potential PET-MAD relaxed 112 starts, which were made by docking it at random sites. It then tried 96 changes to the lowest. Another learned potential relaxed 144 more starts. DFT relaxed 4 of the proposed structures.", "known_errors": ["Against 9 binding energies of H, O and small molecules on Ru, Rh and Ir, derived from measurements, the mean absolute error was 0.33 eV (29% of the mean size) in rev-vdW-DF2, 0.49 (43%) in r²SCAN+rVV10, 0.33 (29%) in optB88-vdW and 0.29 (25%) in RPBE. In rev-vdW-DF2, all of them were too strong. RPBE's error is mostly that of NH₃ and two alkanes, which it binds too weakly or not at all. In rev-vdW-DF2, 7 differences between them of over 0.2 eV (0.61 on average) were 25% off, and 100% had the right sign. So rev-vdW-DF2 missed our pass mark (0.2 eV and 25%, with differences under 50% off and 85% right in sign). Trends between faces are barely tested. No measured case had a halogen, a precursor or a large ligand, or was on Mo or a compound.", "In all 26 whole reactions that were checked against tabulated enthalpies (of metal halides, carbonyls and RuO₄), all four methods put the way from the gaseous precursor to the film too far uphill, by a mean 1.6 to 1.9 eV a molecule (47% to 57% of the mean size). Their spread doesn't show this error, and how it's shared among the steps is unknown.", "A random 75 early fragments were searched again, about three times as hard and from another seed. In rev-vdW-DF2 that found a state over 0.1 eV lower (3% of a mean formation energy) in 6 of them, by at most 0.8 eV. The larger ones among them had had about 50 to 65 starts on PET-MAD, where later ones have 112."], "first_starts_that_became_something_else_on_PET-MAD": {"TiCp2* + CH3*": 10, "Ti(cyclo[CCHCHCHCH])(CH3)(Cp)* + H*": 1, "Ti(cyclo[CH(CH3)CHCHCHCH])(Cp)*": 1}, "formation_energy_eV": {"reaction": "Ti(solid) + 11 CH4(g) → Ti(CH3)Cp2* + 15.5 H2(g)", "rev-vdW-DF2": 9.83, "r²SCAN+rVV10": 10.82, "optB88-vdW": 9.66, "RPBE": 12.5, "range": "2.84 eV, 27% of their mean size (1.16 eV without RPBE)", "signs": "agree"}, "in_rev-vdW-DF2": {"bonded": "C to 1 Si and 1 Ti; H to 1 Ti", "bonds_to_the_slab_Å": {"C2–Si(s)": [1.94], "C2–Ti(s)": [2.67], "H5–Ti(s)": [2.11]}, "own_bonds_Å": {"Ti1–C2": 2.51, "Ti1–C6": 2.34, "Ti1–C8": 2.34, "C6–C8": 1.42, "Ti1–C10": 2.34, "C8–C10": 1.42, "Ti1–C12": 2.35, "C10–C12": 1.43, "Ti1–C14": 2.36, "C6–C14": 1.42, "C12–C14": 1.42, "Ti1–C16": 2.36, "Ti1–C18": 2.33, "C16–C18": 1.42, "Ti1–C20": 2.32, "C18–C20": 1.42, "Ti1–C22": 2.33, "C20–C22": 1.43, "Ti1–C24": 2.36, "C16–C24": 1.42, "C22–C24": 1.42}, "bader_charge_e": -0.23, "bader_charges_e": {"Ti1": 1.46, "C2": -0.74, "C6": -0.16, "C8": -0.16, "C10": -0.14, "C12": -0.14, "C14": -0.15, "C16": -0.15, "C18": -0.15, "C20": -0.14, "C22": -0.15, "C24": -0.15}, "work_function_eV": {"clean": 4.95, "with_it": 3.81}, "d_band_centre_of_the_bonded_atoms_when_clean_eV": 1.02, "moment_of_the_cell_μB": 1.3, "largest_move_of_a_slab_atom_Å": 0.23, "wavenumbers_cm-1": "28 39 50 54 62 70 97 98 180 203 259 267 281 301 322 360 374 426 529 593 595 597 599 755 773 787 790 794 814 826 828 828 829 832 884 888 894 901 902 998 999 1009 1009 1047 1049 1052 1056 1118 1120 1228 1246 1247 1275 1351 1354 1356 1361 1400 1415 1416 1425 1427 2656 2708 2791 3090 3103 3104 3123 3135 3137 3142 3143 3153 3157", "structure_Å": "Ti1 0.00 0.00 3.58; C2 -0.42 0.03 1.10; H3 -0.99 0.75 1.74; H4 0.55 -0.36 1.53; H5 -1.09 -0.86 1.00; C6 -1.45 -1.83 3.43; H7 -2.02 -2.04 2.52; C8 -1.88 -1.02 4.51; H9 -2.84 -0.50 4.58; C10 -0.86 -1.03 5.49; H11 -0.88 -0.51 6.44; C12 0.21 -1.85 5.01; H13 1.15 -2.04 5.53; C14 -0.16 -2.35 3.74; H15 0.45 -2.99 3.10; C16 1.70 1.53 3.00; H17 2.21 1.46 2.04; C18 2.08 0.87 4.19; H19 2.95 0.22 4.31; C20 1.13 1.22 5.20; H21 1.16 0.89 6.23; C22 0.16 2.08 4.62; H23 -0.69 2.53 5.13; C24 0.52 2.28 3.26; H25 -0.02 2.89 2.53; Ti(s) -1.28 -1.25 -1.07; Si(s) 0.13 1.02 -0.47"}, "doubts": ["Some of these results are doubtful; see the notes after them."], "notes_on_the_results": {"doubts": ["In DFT 1 of its 4 starts didn't stay whole, and the lowest of those became TiCp2* + CH3*, so this minimum may be a high and short-lived one, whose energy is no guide to how strongly the face binds it."]}, "run_times": ["a search for a fragment's poses with the learned potential PET-MAD (151 atoms): 1,628 s on 16 vCPUs (AMD EPYC).", "relaxations with a learned potential, and not DFT (151 atoms): 37 s on one shared H100.", "rev-vdW-DF2 relaxation of a slab, 5 runs (126 to 151 atoms): 64 to 4,434 s each on 16 vCPUs (AMD EPYC, Intel Xeon).", "rev-vdW-DF2 single point on a slab, with a search for lower electronic states, 3 runs (126 to 151 atoms): 142 to 357 s each on 16 vCPUs (AMD EPYC, Intel Xeon).", "r²SCAN+rVV10 single point on a slab, with a search for lower electronic states, 2 runs (126 to 151 atoms): 310 to 318 s each on 16 vCPUs (AMD EPYC, Intel Xeon).", "optB88-vdW single point on a slab, with a search for lower electronic states, 2 runs (126 to 151 atoms): 140 to 414 s each on 16 vCPUs (Intel Xeon).", "RPBE single point on a slab, with a search for lower electronic states, 2 runs (126 to 151 atoms): 38 to 259 s each on 16 vCPUs (AMD EPYC).", "rev-vdW-DF2 force constants of an adsorbate by finite differences in the DFT code, 5 runs (151 atoms): 1,777 to 4,814 s each on 16 vCPUs (AMD EPYC, Intel Xeon)."]}